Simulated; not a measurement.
{"material": "amorphous SiO₂/largely crystalline HfO₂ with an oxide layer of 50% Ge and 50% Ti", "family": "dipole layers between amorphous silica and largely crystalline hafnia", "design": {"dopant": "Ge", "codopant": "Ti", "share": 50}, "added_cations_1e14_per_cm2": {"Ge": 3.63, "Ti": 3.63}, "method": "Learned potentials made this structure. NEP89 quenched the two films, and PET-MAD relaxed them, and then, with every mass set to 25 u, melted the middle of the stack at 5000 K, held it at 3200 K for 4.5 ps, cooled it to 1400 K in 9 ps and then to 100 K, and relaxed it. r²SCAN at 500 eV (PAW, Γ point, dipole correction) then relaxed it for up to 12 steps, towards 0.12 eV/Å. Atoms tagged 0 stayed where the potentials put them, and those tagged 2 moved as one body. The undoped stacks' and crystalline oxides' values were calculated beforehand in the DFT code, with the same PAW files. A threshold shift is the vacuum step of a blank, which is the same stack with a layer of HfO₂, less this stack's.", "check_against_measurements": "This method missed its check: for six elements, differences between mean shifts were 0.32 V off, where 0.25 was allowed and predicting no change gives 0.44. That supports a large change's direction, and not its size. The other quantities are unchecked. No measured shift was compared for Ge. Measured with Ti alone, in other stacks: about +0.25 V for 1 nm of its oxide (Maeng et al., Applied Physics Letters 96, 082905, 2010).", "limits": "There is no silicon channel, gate metal or fixed charge, and the layer was put at the interface by hand. The potentials have no explicit long-range electrostatics. PET-MAD's energies favour large dipoles more than r²SCAN's do, so it probably exaggerates differences between layers. The slab's free faces can set its gap. The melt's height is fixed by an assumed volume for each oxide, which the added thickness mostly repeats.", "note": "This is one small glass. Its step scatters from glass to glass by 0.6 to 1.2 V, depending on the layer, so only the mean of many is a prediction. A state's shares are as the DFT code divides it among the atoms, and another division would give other shares.", "zero_of_the_shifts": "The blank only adds HfO₂ to HfO₂, which should shift nothing, yet its vacuum step lies 0.26 ± 0.05 V from that of the stack with no layer, for an unknown cause. So the zero of these shifts is unsure by about that much, and those from the blank were mostly more negative than the measured ones. This layer's mean shift is negative from the blank and positive from the stack with no layer, so the calculation doesn't show which way it moves a threshold.", "threshold_shift_of_all_cells_V": {"mean": -0.12, "standard_error": 0.07, "cells": 124, "mean_from_the_stack_with_no_layer": 0.134}, "r2SCAN": {"vacuum_step_hafnia_less_silica_eV": -1.575, "slab_gap_eV": 3.282, "highest_filled_state_shares": {"O": 0.93, "Si": 0.0, "Hf": 0.06, "Ge": 0.0, "Ti": 0.01}, "lowest_empty_state_shares": {"O": 0.18, "Si": 0.0, "Hf": 0.04, "Ge": 0.0, "Ti": 0.77}, "threshold_shift_V": 0.607, "largest_force_left_eV_per_angstrom": 0.09, "dopants": {"Ge": {"effective_coordination_number": 4.41, "oxygen_bond_angstrom": 1.782, "share_of_its_oxygens_on_Si": 0.12, "share_of_its_oxygens_on_Hf": 0.65}, "Ti": {"effective_coordination_number": 4.23, "oxygen_bond_angstrom": 1.867, "share_of_its_oxygens_on_Si": 0.12, "share_of_its_oxygens_on_Hf": 0.62}}, "Si_O_Si_bridges": 46, "oxygens_on_one_Si": 4, "O_O_bonds": 0}, "structure_from_the_learned_potentials": {"cell_angstrom": [10.5, 10.5, 29.0], "elements": "O O O Si O O Si O O Si Si Si O O Si Si O Si O Si O Si Si Si O O Si O Si O O O Si Si O O Si O O Si O O Si O O O O O O O O O O Si O Si Si O O Si O O O O O O O O Si O O O O Hf Hf O O O O O O O O Hf Hf O O Hf O O O Hf O O O O Hf Hf O O O O Hf O Hf O O O Hf O Hf Hf O O O O O Hf Hf Hf O O O Hf Hf O O Hf O Hf O O O Hf O Hf O O O O Hf O Hf O Ge O O O Ti Ti O Ge O Ti O O O O Ge O O O O O Ti O O Ge", "tags": "011011110011110001000010000011011101011110111101000011001110011110001010212112212221211212111111112222111222212212111221122122111222221121122211111111111111111111111111", "positions_angstrom": [[9.99, 1.163, 5.295], [6.94, 1.194, 10.746], [4.89, 10.009, 10.506], [6.334, 0.602, 7.085], [10.221, 8.222, 9.235], [7.489, 6.014, 12.878], [7.28, 2.721, 11.107], [0.448, 9.501, 11.248], [8.33, 4.993, 7.787], [7.31, 4.896, 9.052], [0.082, 1.716, 9.179], [4.352, 8.611, 9.818], [8.247, 9.399, 10.544], [0.312, 2.852, 10.314], [10.016, 8.405, 7.676], [2.273, 7.023, 6.905], [2.165, 5.665, 6.007], [8.383, 6.096, 11.537], [5.89, 4.426, 8.371], [10.462, 2.546, 6.084], [2.137, 4.033, 8.076], [7.879, 7.685, 5.862], [2.907, 4.876, 12.062], [8.198, 4.75, 6.171], [9.816, 9.944, 7.175], [5.176, 10.099, 6.533], [4.969, 8.501, 6.755], [7.59, 0.715, 6.066], [5.051, 2.808, 12.811], [7.47, 6.076, 10.152], [8.616, 7.689, 7.299], [3.783, 3.781, 12.86], [0.284, 4.316, 11.006], [9.682, 8.655, 10.691], [2.608, 6.528, 8.43], [7.811, 3.538, 9.833], [9.007, 10.452, 5.85], [3.161, 6.377, 12.643], [3.231, 4.853, 10.447], [7.818, 0.26, 9.799], [0.467, 1.952, 16.259], [3.49, 7.952, 6.31], [4.292, 7.557, 12.557], [9.343, 7.392, 11.61], [9.183, 1.032, 9.513], [4.765, 1.22, 12.635], [8.546, 9.016, 5.098], [9.377, 4.827, 11.552], [6.987, 0.029, 8.45], [0.841, 7.789, 6.954], [8.214, 6.169, 5.328], [1.482, 3.083, 5.723], [4.746, 7.49, 10.962], [4.089, 10.486, 11.869], [6.249, 7.796, 6.017], [5.566, 3.624, 6.972], [2.225, 5.185, 9.216], [5.254, 7.285, 13.869], [1.236, 0.578, 9.25], [2.477, 4.132, 6.491], [10.492, 2.224, 7.667], [5.881, 3.391, 11.549], [2.604, 0.467, 11.447], [2.717, 8.911, 9.779], [0.008, 8.656, 17.018], [5.664, 2.043, 7.285], [4.088, 3.887, 6.344], [4.992, 8.235, 8.344], [1.738, 10.074, 10.415], [6.736, 4.058, 5.924], [0.75, 5.367, 9.853], [9.41, 3.754, 5.741], [3.576, 0.394, 21.888], [9.274, 0.517, 19.796], [2.164, 5.651, 22.373], [2.461, 5.624, 20.269], [2.479, 9.15, 20.312], [8.785, 2.153, 23.853], [8.786, 9.148, 23.854], [5.499, 7.525, 18.276], [1.049, 0.402, 22.088], [6.3, 3.903, 22.088], [0.727, 9.152, 23.9], [4.039, 10.251, 16.416], [10.08, 0.401, 23.48], [8.315, 7.075, 17.939], [8.338, 4.138, 14.887], [2.165, 9.151, 22.374], [2.948, 9.966, 18.033], [8.786, 5.653, 23.855], [8.486, 1.28, 14.753], [8.975, 3.722, 19.802], [5.046, 5.608, 19.779], [7.596, 9.075, 20.154], [7.492, 4.001, 18.427], [5.989, 2.906, 14.151], [3.941, 7.459, 19.774], [8.988, 1.194, 16.663], [8.828, 7.396, 21.896], [3.535, 9.149, 23.846], [8.828, 0.397, 21.897], [0.726, 2.152, 23.901], [1.172, 8.979, 18.672], [4.994, 9.293, 19.941], [6.53, 5.739, 18.23], [6.301, 0.404, 22.088], [3.575, 3.898, 21.89], [1.047, 3.901, 22.085], [4.828, 7.401, 23.475], [7.894, 5.734, 20.182], [7.416, 9.152, 22.381], [2.163, 2.152, 22.373], [5.836, 9.158, 16.343], [5.974, 2.152, 23.901], [2.536, 7.264, 18.356], [7.608, 2.018, 20.074], [10.282, 2.164, 20.374], [4.828, 0.4, 23.474], [10.08, 3.901, 23.479], [1.016, 2.44, 18.561], [8.279, 10.332, 18.006], [1.05, 7.401, 22.087], [6.301, 7.403, 22.09], [3.834, 3.957, 19.782], [4.828, 3.901, 23.474], [5.975, 5.651, 23.902], [3.986, 5.893, 16.199], [6.442, 9.359, 18.39], [2.667, 3.572, 15.241], [7.415, 2.152, 22.38], [3.533, 2.15, 23.844], [3.535, 5.653, 23.845], [0.728, 5.65, 23.9], [10.08, 7.4, 23.479], [2.432, 2.193, 20.103], [8.958, 7.546, 19.879], [3.577, 7.397, 21.888], [6.545, 6.086, 16.135], [10.16, 9.234, 20.104], [8.825, 3.9, 21.897], [7.415, 5.652, 22.382], [5.975, 9.154, 23.901], [3.821, 0.442, 19.697], [0.48, 5.836, 17.027], [1.355, 5.794, 18.658], [5.106, 3.898, 17.827], [0.266, 4.388, 19.204], [3.493, 8.482, 15.733], [7.723, 5.817, 14.698], [6.38, 2.442, 18.444], [9.422, 2.432, 18.145], [2.124, 1.985, 15.746], [3.901, 9.133, 12.77], [4.951, 7.479, 15.682], [9.069, 6.892, 15.2], [8.254, 2.66, 12.4], [1.361, 4.407, 12.22], [2.889, 2.006, 17.387], [7.762, 2.684, 14.074], [2.998, 0.701, 14.995], [0.29, 7.061, 19.345], [2.488, 4.365, 18.141], [5.307, 0.53, 18.117], [0.51, 0.46, 18.543], [3.624, 4.262, 16.626], [4.954, 2.257, 19.859], [7.102, 1.919, 16.925], [9.806, 7.097, 16.768]]}, "structure_after_r2SCAN": {"cell_angstrom": [10.5, 10.5, 29.0], "elements": "O O O Si O O Si O O Si Si Si O O Si Si O Si O Si O Si Si Si O O Si O Si O O O Si Si O O Si O O Si O O Si O O O O O O O O O O Si O Si Si O O Si O O O O O O O O Si O O O O Hf Hf O O O O O O O O Hf Hf O O Hf O O O Hf O O O O Hf Hf O O O O Hf O Hf O O O Hf O Hf Hf O O O O O Hf Hf Hf O O O Hf Hf O O Hf O Hf O O O Hf O Hf O O O O Hf O Hf O Ge O O O Ti Ti O Ge O Ti O O O O Ge O O O O O Ti O O Ge", "tags": "011011110011110001000010000011011101011110111101000011001110011110001010212112212221211212111111112222111222212212111221122122111222221121122211111111111111111111111111", "positions_angstrom": [[9.99, 1.163, 5.295], [6.913, 1.184, 10.758], [4.849, 10.004, 10.504], [6.334, 0.602, 7.085], [10.198, 8.207, 9.239], [7.382, 5.974, 12.836], [7.196, 2.725, 11.1], [0.42, 9.478, 11.25], [8.33, 4.993, 7.787], [7.31, 4.896, 9.052], [0.058, 1.714, 9.175], [4.323, 8.609, 9.802], [8.224, 9.399, 10.539], [0.279, 2.859, 10.301], [10.016, 8.405, 7.676], [2.273, 7.023, 6.905], [2.165, 5.665, 6.007], [8.324, 6.097, 11.532], [5.89, 4.426, 8.371], [10.462, 2.546, 6.084], [2.137, 4.033, 8.076], [7.879, 7.685, 5.862], [2.818, 4.885, 12.049], [8.198, 4.75, 6.171], [9.816, 9.944, 7.175], [5.176, 10.099, 6.533], [4.969, 8.501, 6.755], [7.59, 0.715, 6.066], [4.939, 2.804, 12.777], [7.44, 6.093, 10.132], [8.616, 7.689, 7.299], [3.677, 3.779, 12.849], [0.222, 4.332, 10.968], [9.647, 8.64, 10.691], [2.608, 6.528, 8.43], [7.77, 3.532, 9.84], [9.007, 10.452, 5.85], [3.068, 6.39, 12.619], [3.167, 4.848, 10.447], [7.802, 0.265, 9.804], [0.285, 1.907, 16.228], [3.49, 7.952, 6.31], [4.219, 7.544, 12.521], [9.285, 7.391, 11.625], [9.158, 1.044, 9.518], [4.689, 1.209, 12.637], [8.546, 9.016, 5.098], [9.318, 4.834, 11.519], [6.987, 0.029, 8.45], [0.841, 7.789, 6.954], [8.214, 6.169, 5.328], [1.482, 3.083, 5.723], [4.7, 7.479, 10.942], [4.032, 10.473, 11.856], [6.249, 7.796, 6.017], [5.566, 3.624, 6.972], [2.187, 5.19, 9.204], [5.18, 7.248, 13.828], [1.2, 0.567, 9.246], [2.477, 4.132, 6.491], [10.492, 2.224, 7.667], [5.766, 3.36, 11.503], [2.552, 0.455, 11.434], [2.688, 8.91, 9.758], [-0.202, 8.641, 16.987], [5.664, 2.043, 7.285], [4.088, 3.887, 6.344], [4.992, 8.235, 8.344], [1.694, 10.056, 10.401], [6.736, 4.058, 5.924], [0.698, 5.372, 9.81], [9.41, 3.754, 5.741], [3.384, 0.371, 21.837], [9.078, 0.49, 19.752], [1.972, 5.628, 22.322], [2.257, 5.595, 20.216], [2.289, 9.127, 20.257], [8.592, 2.129, 23.802], [8.594, 9.125, 23.803], [5.325, 7.487, 18.273], [0.856, 0.378, 22.037], [6.108, 3.879, 22.037], [0.535, 9.129, 23.849], [3.854, 10.203, 16.368], [9.888, 0.377, 23.429], [8.134, 7.033, 17.894], [8.193, 4.121, 14.916], [1.973, 9.128, 22.322], [2.756, 9.918, 17.972], [8.593, 5.629, 23.804], [8.294, 1.248, 14.718], [8.779, 3.696, 19.751], [4.842, 5.562, 19.745], [7.4, 9.046, 20.116], [7.286, 3.964, 18.389], [5.854, 2.936, 14.127], [3.751, 7.429, 19.73], [8.8, 1.145, 16.625], [8.636, 7.372, 21.844], [3.342, 9.125, 23.795], [8.636, 0.373, 21.846], [0.534, 2.129, 23.85], [0.976, 8.95, 18.633], [4.797, 9.276, 19.901], [6.334, 5.7, 18.187], [6.108, 0.38, 22.036], [3.383, 3.875, 21.839], [0.855, 3.878, 22.034], [4.636, 7.378, 23.424], [7.711, 5.703, 20.131], [7.224, 9.129, 22.33], [1.971, 2.129, 22.321], [5.651, 9.087, 16.318], [5.782, 2.128, 23.85], [2.356, 7.234, 18.305], [7.408, 1.993, 20.031], [10.083, 2.14, 20.33], [4.635, 0.377, 23.422], [9.888, 3.877, 23.428], [0.815, 2.404, 18.517], [8.067, 10.297, 17.971], [0.858, 7.377, 22.036], [6.109, 7.379, 22.038], [3.633, 3.925, 19.729], [4.636, 3.877, 23.423], [5.783, 5.627, 23.851], [3.795, 5.87, 16.143], [6.241, 9.329, 18.364], [2.476, 3.527, 15.196], [7.223, 2.129, 22.328], [3.341, 2.126, 23.792], [3.343, 5.629, 23.794], [0.536, 5.627, 23.848], [9.888, 7.377, 23.428], [2.23, 2.164, 20.053], [8.765, 7.524, 19.835], [3.385, 7.373, 21.837], [6.357, 6.048, 16.106], [9.962, 9.204, 20.062], [8.633, 3.876, 21.846], [7.223, 5.628, 22.33], [5.782, 9.13, 23.85], [3.618, 0.417, 19.638], [0.289, 5.826, 16.978], [1.162, 5.769, 18.603], [4.902, 3.864, 17.776], [0.067, 4.354, 19.135], [3.325, 8.448, 15.642], [7.545, 5.785, 14.668], [6.184, 2.412, 18.39], [9.216, 2.376, 18.114], [1.939, 1.942, 15.708], [3.838, 9.118, 12.752], [4.784, 7.443, 15.625], [8.876, 6.878, 15.156], [8.145, 2.723, 12.413], [1.271, 4.439, 12.2], [2.69, 1.97, 17.348], [7.618, 2.688, 14.07], [2.838, 0.678, 14.948], [0.103, 7.035, 19.313], [2.3, 4.351, 18.082], [5.11, 0.501, 18.055], [0.317, 0.424, 18.511], [3.433, 4.241, 16.568], [4.751, 2.224, 19.808], [6.916, 1.893, 16.87], [9.608, 7.077, 16.724]]}, "run_times": ["melt and quench of 2 cells with the learned potential PET-MAD, 64 runs (168 atoms): 2,103 to 5,665 s each on 4 vCPUs (AMD EPYC, Intel Xeon).", "r²SCAN relaxation, 126 runs (168 atoms): 106 to 608 s each on 16 vCPUs (AMD EPYC, Intel Xeon).", "HSE06 single point, 4 runs (168 atoms): 455 to 755 s each on 16 vCPUs (AMD EPYC)."]}